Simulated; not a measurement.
{"formula": "Y2Mn3RuGe4", "space_group": "P-4m2", "property": "magnetocrystalline anisotropy and orbital moments", "method": {"name": "r²SCAN with spin–orbit coupling, in the projected form, by second variation, summed by tetrahedra", "program": "dft", "known_error": "On 20 ferromagnetic metals in our tests, given their measured structures and orders, it had the measured easy direction for 16 and the anisotropy constant within a factor of two for 10, but another order can reverse its sign. r²SCAN has no unique form for spins that can tilt. On 60 random magnets with small cells, in the DFT code but with smearing, older PAW data and coarser k-meshes, the spin–orbit part in its multicollinear form, which we trust less, differed from the projected form's by a median of 21%, and had the other sign for 6. In the projected form, second variation came within 10% of self-consistent runs for 56 of the 58 of those that had both."}, "notes": ["The anisotropy field is 2K/M, the magnetic hardness is √(K/μ₀M²), and the bound on the energy product is for a coercivity as large as that field.", "The anisotropy is for 0 K, and includes the dipolar energy. We haven't tested the orbital moments against measurements.", "The remaining notes are on the crystal's structure and ground state.", "r²SCAN can give a metal moments that are too large, or that the real one lacks, and can choose the wrong order."], "structure": {"cell": {"a": 4.058, "c": 10.762}, "sites": [["Y", "2g", 0, 0.5, 0.2571], ["Mn", "1a", 0, 0, 0], ["Mn", "1b", 0.5, 0.5, 0], ["Mn", "1c", 0.5, 0.5, 0.5], ["Ru", "1d", 0, 0, 0.5], ["Ge", "2g", 0, 0.5, 0.63], ["Ge", "2g", 0, 0.5, 0.863]], "relaxed_in": "r²SCAN", "starting_structure": "a calculated one, made by putting other elements into a structure from the Materials Project or the Crystallography Open Database and relaxing it with the learned potential PET-OMat"}, "values": {"anisotropy_constant_MJ_per_m3": 0.6, "anisotropy_energy_meV_per_magnetic_atom": 0.22, "easy_axis": "c", "direction_is_clear_of_the_k_point_error": true, "anisotropy_field_T": 7.3, "magnetic_hardness_parameter": 4.24, "bound_on_the_energy_product_kJ_per_m3": 8, "spin_magnetisation_T": 0.2, "orbital_moments_μB": {"spins along c": {"Mn1": 0.018, "Mn2": 0.018, "Mn3": 0.026}, "spins along a": {"Mn1": 0.014, "Mn2": 0.022, "Mn3": 0.028}}}, "ground_state": {"method": "r²SCAN", "program": "dft", "energy_above_hull_meV_per_atom": 0, "magnetic_order": "ferrimagnetic"}, "notes_on_the_results": {"notes": ["In the calculated order, spins are opposed in all of the Mn1–Mn2 pairs at 2.87 Å and in none of the Mn1–Mn1 pairs at 4.06 Å. An element's sites are numbered as they come in the structure. The real crystal's pattern can be another.", "Spin–orbit coupling is added to the collinear state by second variation. In r²SCAN the spin moments within atomic spheres are Mn1 3.56, Mn2 −3.56, Mn3 3.25, Ge1 −0.06 μB.", "The easy axis is c. Spins at right angles to it, along a, cost 0.220 meV per magnetic atom more, so K = 0.60 MJ/m³, to within about 0.02 from the k-points and how they are summed.", "In meV per magnetic atom, the energy along a less that along c is made of +0.191 from spin–orbit coupling in second variation with smearing, +0.001 from removing the smearing and +0.027 from the dipolar fields between the atoms (without a sample's shape). Half the change in each element's spin–orbit energy is Y +0.027, Mn +0.116, Ru +0.058, Ge −0.010. That splits what two elements cause together equally between them, and would add up to the first part if second order were exact.", "Orbital moments are means over a site's atoms, projected on orthogonalised (Löwdin) atomic orbitals, in second variation, and positive where parallel to the atom's spin.", "The dipolar part is summed over the spin density of the run without spin–orbit coupling. It leaves out each atom's field on itself, taking an atom to be all the points that lie nearest to it. With touching spheres as the atoms, it would be +0.028 meV per magnetic atom, in place of +0.027.", "In its projected form, r²SCAN sees the spin density only along the direction that is being tested, so a tilt of the spins away from that direction has no exchange field.", "The finest k-mesh has 2,592 points. The directions' energies are summed on it by tetrahedra, which have no smearing but converge more slowly with the k-mesh. The density, the spin and orbital moments and the elements' shares have a Gaussian smearing of 0.1 eV. The PAW data and the cutoff, of 528 eV, are the defaults of the DFT code."]}, "run_times": {"this_property": ["r²SCAN single point (10 atoms, 324 k-points, spin-polarised): 48 s on 4 vCPUs (Intel Xeon).", "NumPy and SciPy, dipolar sum over the spin density: 7 s on 4 vCPUs (Intel Xeon).", "r²SCAN single point with force-theorem magnetic anisotropy, continued from the converged state (10 atoms, 324 k-points, 2,592-point k-mesh for the non-self-consistent bands, spin-polarised): 8.4 min on 4 vCPUs (Intel Xeon).", "Together these used 37 vCPU-minutes."]}}